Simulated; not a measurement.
{"formula": "Ba2Sr(BO3)2", "space_group": "R-3m", "property": "band gap under pressure", "method": {"name": "r²SCAN, from cells of slightly less and more volume with the shape and atoms relaxed, at 0 K", "program": "dft", "known_error": "In our tests of r²SCAN on nine mostly stiff crystals without moments, the gap's dE/d ln V was on average 1.0 eV from the measured one and its dE/dP 7 meV per GPa, though a soft crystal's error per GPa can be many times that."}, "notes": ["The remaining notes are on the crystal's structure and ground state.", "The gap in r²SCAN is typically 20 to 30% too narrow, by our tests."], "caution": "The crystal's structure or ground state is in some doubt; see the notes after the results.", "values": {"gap_slope_with_pressure_meV_per_GPa": 77.8, "gap_slope_with_log_volume_eV": -5.85, "least_direct_gap_slope_with_log_volume_eV": -5.85, "hydrostatic_bulk_modulus_GPa": 75.1}, "structure": {"cell": {"a": 5.517, "c": 18.761}, "sites": [["Ba", "6c", 0, 0, 0.2111], ["Sr", "3a", 0, 0, 0], ["B", "6c", 0, 0, 0.4231], ["O", "18h", 0.1449, 0.8551, 0.5771]], "relaxed_in": "r²SCAN", "starting_structure": "a calculated one from the Open Quantum Materials Database"}, "ground_state": {"method": "r²SCAN", "program": "dft", "energy_above_hull_meV_per_atom": 7, "band_gap_eV": 4.17, "magnetic_order": "none"}, "notes_on_the_results": {"notes": ["With 2% less and more volume (steps of 0.02 in ln V), and the shape and atoms relaxed, the pressure changes by +1.56 and −1.45 GPa, which is a bulk modulus of 75.1 GPa. Each 1% of volume changes a by 0.15% and c by 0.70%.", "The r²SCAN gap changes by +118 meV when squeezed and by −116 meV when stretched, so dE/d ln V is −5.85 eV and dE/dP is 77.8 meV per GPa.", "The gap stays direct, so the least direct gap has nearly the same slope.", "The remaining notes are on the crystal's structure and ground state.", "The crystal lies 7 meV per atom above another structure of this formula, one from OQMD in space group C2/m."]}, "run_times": {"this_property": ["r²SCAN relaxation in a fixed cell, 7 runs (11 atoms, 245 k-points): from 4 s (1 step) to 11 s (5 steps) on 16 vCPUs (AMD EPYC), summing to 51 s.", "r²SCAN single point with band energies, 3 runs (11 atoms, 4×4×4 k-mesh, bands at 20 k-points): 10 to 11 s each on 4 vCPUs (AMD EPYC), summing to 31 s.", "Together these used 16 vCPU-minutes."]}}